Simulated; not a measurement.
{"formula": "RbLaCu2P2", "space_group": "P-3m1", "property": "band gap", "method": {"name": "HSE06, without phonons or spin–orbit coupling", "program": "dft", "known_error": "In our tests HSE06 closed several narrow gaps, of up to 0.3 eV, and an optical one of 0.75 eV. A zero can also be false where the real crystal has a lower symmetry."}, "values": {"band_gap_eV": 0.0}, "structure": {"cell": {"a": 4.093, "c": 9.278}, "sites": [["Rb", "1a", 0, 0, 0], ["La", "1b", 0, 0, 0.5], ["Cu", "2d", "1/3", "2/3", 0.2796], ["P", "2d", "1/3", "2/3", 0.7092]], "relaxed_in": "r²SCAN", "starting_structure": "a calculated one from the Alexandria database"}, "ground_state": {"method": "r²SCAN", "program": "dft", "energy_above_hull_meV_per_atom": 0, "band_gap_eV": 0.0, "magnetic_order": "none"}, "notes_on_the_results": {"notes": ["The valence and conduction bands overlap, by at least 0.05 eV."]}, "run_times": {"this_property": ["HSE06 single point with band energies (6 atoms, 144 k-points, bands at 2 k-points): 19 s on 16 vCPUs (Intel Xeon)."]}}